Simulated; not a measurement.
{"title": "Infrared bands before and after a step. GeH₃* → GeH* + H₂(g), at the two atoms of one dimer (Ge–GeH₃ and Ge–H) on otherwise H-covered Si(001)-2×1", "sort": "elimination from an adsorbed fragment", "process": "epitaxy on Si from the vapour, or its doping, pretreatment or contamination", "equation": "GeH₃* → GeH* + H₂(g)", "surface": "H-covered Si(001)-2×1: rows of dimers, eight to a cell. Each dangling bond bears H, except at the reacting site. The site is the two atoms of one dimer (Ge and Ge), of which the first bears GeH₃ and the second H. In the equation, * marks a group on the surface.", "series": [{"series": "elimination from an adsorbed fragment, as the reaction changes (crystal: Si; face: (001)-2×1; cover of the other sites: H; site: the two atoms of one dimer; site's atoms: Ge and Ge)", "what_changes": "the reaction", "here": "GeH₃* → GeH* + H₂(g), at the two atoms of one dimer (Ge–GeH₃ and Ge–H)"}, {"series": "elimination from an adsorbed fragment, as the site's atoms change (reaction: GeH₃* → GeH* + H₂(g); crystal: Si; face: (001)-2×1; cover of the other sites: H; site: the two atoms of one dimer)", "what_changes": "the site's atoms", "here": "at the two atoms of one dimer (Ge–GeH₃ and Ge–H)"}, {"series": "elimination from an adsorbed fragment, as the face changes (reaction: GeH₃* → GeH* + H₂(g); crystal: Si; cover of the other sites: H; site's atoms: Ge and Ge)", "what_changes": "the face", "here": "(001)-2×1, at the two atoms of one dimer (Ge–GeH₃ and Ge–H)"}], "method": {"structures": "The slab has 7 atomic layers, and was built at the bulk's r²SCAN+rVV10 lattice constants. Its lowest two layers are held, as is the underside's ending of H. The top's reconstruction and cover were chosen, and weren't tested against others. A learned potential (or in a few steps a rule) proposed the step's product, and r²SCAN+rVV10 in our DFT code relaxed it and the surface before the step. Lower forms may exist. The periodic cell is 15.37 by 15.37 Å at 90°, with about 10 Å of vacuum along z. For this record each method relaxed all but the 64 held atoms again, in that same cell, by our quasi-Newton optimiser on VASP's forces, to 0.015 eV/Å unless a doubt says otherwise.", "dft": "Plane-wave PAW DFT in VASP 6.6.1, with a cutoff of 520 eV, the single k-point (0.25, 0.25), Gaussian smearing of 0.02 eV, a dipole correction, and no spin unless a note says so. A value is r²SCAN+rVV10's unless it names another method.", "vibrations": "Each method's force constants are from central differences of its forces, at ±0.03 Å, or ±0.015 Å for an H on C, N, O, F or another H. Only the atoms whose positions are listed move: the added and the reacting groups, some other groups whose bond to H the step stretches, shortens or turns, and some of the atoms that hold them. The others are held in place, and atoms that a translation of the slab relates share their constants.", "bands": "A band gathers nearby modes with one assignment, and gives their summed intensity and their mean wavenumber, weighted by the intensities of r²SCAN+rVV10's modes. Another method's modes, and those with every moving H replaced by D, are matched by overlap, and left out where that is poor. Modes under 300 cm⁻¹ aren't given, nor the slab's own, nor most that are dark because like groups move out of phase. A band's coupling is the kinetic energy that the held neighbours would have as free masses, as a share of its own. It's stated from 4%, where the band is less sure, and the band is left out from 8%, or from 30% for a ligand's own motion. Some that are given still lie among the slab's own phonons, and would mix with them.", "assignments": "Our code makes the assignments, by each bond's share of the potential energy and the bends' kinetic energies. Shares are rough for bends, and for bonds in a ring or a bridge, so a name with a share under half is unsure too. “On” lists a group's bonded neighbours, and a dash says nothing of a bond's order. Symmetric and antisymmetric compare a bridge's bonds to like atoms, and otherwise the like bonds of the atom that is named first. A force constant is the Cartesian one between the bond's two atoms, along the bond, and not a valence one.", "intensities": "An intensity is the usual double-harmonic one, per mole of cells, for only the named directions of the field. The normal one is from the slope of the whole cell's dipole, so it includes the slab's screening, and is that for a field in the vacuum. That slope is found from the forces in fields of ±0.1 V/Å. The in-plane one sums both directions, from PBEsol's Born charges by perturbation theory, with no dipole correction. These are rough on so few k-points, and what their sum misses zero by is taken off the slab's own heavy atoms. ", "anharmonicity": "“With anharmonicity” is an estimate for stretches of H, which takes each bond as a Morse oscillator whose exponent is from DFT's forces at ±0.06 Å, with one exponent for all of a carbon's H. It's rough for hydrogen-bonded groups."}, "known_errors": ["Against 31 measured bands of groups on semiconductors, r²SCAN+rVV10's wavenumbers (with anharmonicity for stretches of H, and otherwise harmonic) are a median 0.6% off, or 12 cm⁻¹, with 12 too high. 30 are within 6%, and the worst is 7% off. Of 23 differences of 20 cm⁻¹ or more between like bands, 23 have the right sign, and their median error is 30%. That passed our marks, which were a median of 2.5%, nine in ten within 6%, four signs in five, and differences to 50%.", "Intensities weren't checked on surfaces. In 21 measured bands of 8 small gases, r²SCAN+rVV10's are a median 18% off, and lie between 0.7 and 1.6 times the measured ones, which are themselves unsure by 10 to 20%.", "On 10 structures, letting one more shell of atoms move moved the bands above 1200 cm⁻¹ by a median of under 0.1% (at most 0.9%), and moved or split the lower ones by a median 0.7% (at most 7.4%). The former's intensities of over 10 km/mol changed by a median of under 1% (at most 87%).", "On 10 structures, a cutoff of 800 eV with finer grids (or on a metal a finer k-mesh and semicore shells) moved the bands above 1200 cm⁻¹ by a median 0.4% (at most 0.9%), and moved or split the lower ones by a median 0.2% (at most 2.1%). The former's intensities of over 10 km/mol changed by a median 3% (at most 25%).", "Wavenumbers are unscaled, and are for this one structure at rest, with its periodic images moving in phase. Overtones, Fermi resonances, line widths, temperature, other conformers and sites, and coupling to groups that are held are all left out."], "before_the_step": {"moving_atoms": "Ge₂H₃", "modes_given": "8 of 15", "bands": [{"assignment": "antisymmetric Ge–H stretch of GeH₃ on Ge", "at": "Ge160", "modes": 2, "harmonic_per_cm": {"r²SCAN+rVV10": 2147, "rev-vdW-DF2": 2070, "PBEsol": 2090}, "with_anharmonicity_per_cm": 2070, "harmonic_with_D_per_cm": 1531, "bond_Å": {"r²SCAN+rVV10": 1.529, "rev-vdW-DF2": 1.541, "PBEsol": 1.536}, "force_constant_eV_per_Å2": 15.8}, {"assignment": "symmetric Ge–H stretch of GeH₃ on Ge", "at": "Ge160", "modes": 1, "harmonic_per_cm": {"r²SCAN+rVV10": 2125, "rev-vdW-DF2": 2042, "PBEsol": 2062}, "with_anharmonicity_per_cm": 2048, "harmonic_with_D_per_cm": 1506, "bond_Å": {"r²SCAN+rVV10": 1.529, "rev-vdW-DF2": 1.541, "PBEsol": 1.536}, "force_constant_eV_per_Å2": 15.8}, {"assignment": "antisymmetric deformation of GeH₃ on Ge", "at": "Ge160", "modes": 2, "harmonic_per_cm": {"r²SCAN+rVV10": 877, "rev-vdW-DF2": 846, "PBEsol": 842}, "harmonic_with_D_per_cm": 623, "normal_intensity_km_per_mol": {"r²SCAN+rVV10": 1.6, "rev-vdW-DF2": 1.5, "PBEsol": 1.0}}, {"assignment": "umbrella of GeH₃ on Ge", "at": "Ge160", "modes": 1, "harmonic_per_cm": {"r²SCAN+rVV10": 766, "rev-vdW-DF2": 739, "PBEsol": 729}, "harmonic_with_D_per_cm": 550}, {"assignment": "rock of GeH₃ on Ge", "at": "Ge160", "modes": 2, "harmonic_per_cm": {"r²SCAN+rVV10": 455, "rev-vdW-DF2": 438, "PBEsol": 438}, "harmonic_with_D_per_cm": 334, "normal_intensity_km_per_mol": {"r²SCAN+rVV10": 1.1, "rev-vdW-DF2": 1.1, "PBEsol": 0.9}}], "agreement": "rev-vdW-DF2's wavenumbers lie a mean 3.7% below r²SCAN+rVV10's, and it agrees on the order of 2 of 2 pairs of bands 20 to 200 cm⁻¹ apart. PBEsol's wavenumbers lie a mean 3.6% below r²SCAN+rVV10's, and it agrees on the order of 2 of 2 pairs of bands 20 to 200 cm⁻¹ apart.", "positions_Å": "Ge11 8.36 7.69 13.79; Ge160 7.52 7.69 16.06; H161 5.99 7.72 16.07; H162 8.00 6.43 16.79; H163 8.04 8.92 16.80"}, "after_the_step": {"moving_atoms": "Ge₂SiH", "modes_given": "3 of 12", "bands": [{"assignment": "Ge–H stretch of GeH on Ge and Si", "at": "Ge160", "modes": 1, "harmonic_per_cm": {"r²SCAN+rVV10": 1806, "rev-vdW-DF2": 1706, "PBEsol": 1690}, "with_anharmonicity_per_cm": 1722, "harmonic_with_D_per_cm": 1286, "bond_Å": {"r²SCAN+rVV10": 1.603, "rev-vdW-DF2": 1.623, "PBEsol": 1.624}, "force_constant_eV_per_Å2": 11.6}, {"assignment": "bend of GeH on Ge and Si", "at": "Ge160", "modes": 1, "harmonic_per_cm": {"r²SCAN+rVV10": 653, "rev-vdW-DF2": 628, "PBEsol": 606}, "harmonic_with_D_per_cm": 464, "normal_intensity_km_per_mol": {"r²SCAN+rVV10": 1.2, "rev-vdW-DF2": 1.1, "PBEsol": 0.5}}, {"assignment": "bend of GeH on Ge and Si", "at": "Ge160", "modes": 1, "harmonic_per_cm": {"r²SCAN+rVV10": 484, "rev-vdW-DF2": 454, "PBEsol": 473}, "harmonic_with_D_per_cm": 340, "normal_intensity_km_per_mol": {"r²SCAN+rVV10": 0.1, "rev-vdW-DF2": 0.2, "PBEsol": 0.3}}], "agreement": "rev-vdW-DF2's wavenumbers lie a mean 5.2% below r²SCAN+rVV10's, and it agrees on the order of 1 of 1 pair of bands 20 to 200 cm⁻¹ apart. PBEsol's wavenumbers lie a mean 5.3% below r²SCAN+rVV10's, and it agrees on the order of 1 of 1 pair of bands 20 to 200 cm⁻¹ apart.", "positions_Å": "Ge11 8.45 7.55 13.89; Si27 7.72 9.66 12.58; Ge160 6.60 8.78 14.84; H162 5.79 7.68 14.01"}, "difference_spectrum": {"about": "r²SCAN+rVV10's harmonic spectrum of the moving groups alone, after the step less before, for a field along the normal, with Gaussian lines 20 cm⁻¹ wide at half height. These are its largest peaks above 950 cm⁻¹ that come from the bands given, each as the km/mol of one line of the same height. A band that only shifts makes a loss beside a gain, though one of the two can be too low or too weak to be listed. Gases aren't included. Nor are any groups that were held, whose intensities can change by as much or more, as an adsorbate screens or turns them.", "peaks": [{"per_cm": 2125, "mostly": "symmetric Ge–H stretch of GeH₃ on Ge"}, {"per_cm": 1806, "mostly": "Ge–H stretch of GeH on Ge and Si"}], "held_groups": "By PBEsol's forces in fields of ±0.1 V/Å, and with each bond as a local mode, the held bonds' stretches' summed normal intensity goes from 18 to 19 km/mol for 1 Ge–H and from 165 to 166 km/mol for 14 Si–H."}, "run_times": ["r²SCAN+rVV10 relaxation in VASP, after a rough warm-up in PBEsol, 2 runs (161 to 163 atoms): 1,812 to 2,129 s each on 32 vCPUs (AMD EPYC).", "r²SCAN+rVV10 force constants and dipole derivatives by finite differences in VASP, after a rough warm-up in PBEsol, 3 runs (161 to 163 atoms): 5,801 to 19,943 s each on 32 vCPUs (AMD EPYC).", "r²SCAN+rVV10 forces in two fields along the normal in VASP, after a rough warm-up in PBEsol, 2 runs (161 to 163 atoms): 1,250 to 1,482 s each on 32 vCPUs (AMD EPYC).", "rev-vdW-DF2 relaxation in VASP, after a rough warm-up in PBEsol, 2 runs (161 to 163 atoms): 1,667 to 2,183 s each on 16 vCPUs (AMD EPYC).", "rev-vdW-DF2 force constants and dipole derivatives by finite differences in VASP, after a rough warm-up in PBEsol, 2 runs (161 to 163 atoms): 11,156 to 14,529 s each on 16 vCPUs (AMD EPYC).", "rev-vdW-DF2 forces in two fields along the normal in VASP, after a rough warm-up in PBEsol, 2 runs (161 to 163 atoms): 1,232 to 1,343 s each on 16 vCPUs (Intel Xeon).", "PBEsol relaxation in VASP, after a rough warm-up in PBEsol, 2 runs (161 to 163 atoms): 887 to 1,594 s each on 16 vCPUs (AMD EPYC).", "PBEsol force constants and dipole derivatives by finite differences in VASP, after a rough warm-up in PBEsol, 2 runs (161 to 163 atoms): 6,914 to 6,943 s each on 16 vCPUs (AMD EPYC, Intel Xeon).", "PBEsol Born charges by perturbation theory in VASP, after a rough warm-up in PBEsol, 2 runs (161 to 163 atoms): 2,407 to 3,891 s each on 16 vCPUs (AMD EPYC).", "PBEsol forces in two fields along the normal in VASP, after a rough warm-up in PBEsol, 2 runs (161 to 163 atoms): 628 to 1,035 s each on 16 vCPUs (AMD EPYC)."]}